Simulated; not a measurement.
{"formula": "Ba6PdAu", "space_group": "R-3", "property": "electric field gradients and quadrupole couplings", "method": {"name": "r²SCAN", "program": "our DFT code", "known_error": "These runs use our DFT code's usual PAW data, as the ground state did."}, "notes": ["The gradients are for atoms at rest. Vzz is the tensor's principal value of largest size. A coupling is the size of eQVzz/h, for the isotope's tabulated quadrupole moment Q (Stone, IAEA, INDC(NDS)-0833, 2021).", "Spin–orbit coupling is left out, which can move the gradients at and beside Au. In our tests it moved some heavy elements' by next to nothing, and Bi's in Bi₂Se₃ by over half.", "The gradients are those of the magnetic state, whose order, uneven filling of the orbitals or slight distortion can give a site a gradient or an asymmetry that the structure's symmetry forbids. Where it makes a site's atoms differ, the largest is given. An NQR line leaves out the hyperfine field of that order, which would split it.", "The remaining notes are on the crystal's structure and ground state.", "r²SCAN can give a metal moments that are too large, or that the real one lacks, and can choose the wrong order."], "caution": "Some of these results are doubtful; see the notes after them.", "structure": {"cell": {"a": 7.987, "c": 22.85}, "sites": [["Ba", "18f", 0.0067, 0.3269, 0.0819], ["Pd", "3a", 0, 0, 0], ["Au", "3b", 0, 0, 0.5]], "relaxed_in": "r²SCAN", "starting_structure": "a calculated one from the Open Quantum Materials Database"}, "values": {"sites": {"Ba": {"Vzz_1e21_V_per_m2": -7.46, "asymmetry": 0.32, "isotope": "137Ba", "quadrupole_coupling_size_MHz": 42.6, "highest_NQR_line_MHz": 21.6}, "Pd": {"Vzz_1e21_V_per_m2": 0.62, "asymmetry": 0.0, "isotope": "105Pd", "quadrupole_coupling_size_MHz": 9.89, "highest_NQR_line_MHz": 2.97}, "Au": {"Vzz_1e21_V_per_m2": 2.3, "asymmetry": 0.0, "Vzz_axis": "along c", "isotope": "197Au", "quadrupole_coupling_size_MHz": 30.5, "highest_NQR_line_MHz": 15.2}}}, "ground_state": {"method": "r²SCAN", "program": "our DFT code", "energy_above_hull_meV_per_atom": null, "magnetic_order": "ferromagnetic", "kind_of_order_is_decided_in_this_method": false}, "notes_on_the_results": {"notes": ["The gradient at Pd is what is left of large parts that cancel. In our repeats of gradients over 0.3 × 10²¹ V/m² that passed our other checks, our DFT code's and VASP's sizes differed by over a quarter at 3 of 36 sites of Pd.", "The gradient at Au is less sure than the known error says. Those of linear gold(I) were 11 to 38% too small, and those of square-planar gold(III) up to 1.9 mm/s off, most of all where the measured one is near zero.", "At Ba and Pd, a coarser mesh of k-points may change the gradient by up to a quarter, or by 0.04 × 10²¹ V/m² where it is small.", "The remaining notes are on the crystal's structure and ground state.", "The magnetic order is undecided, since no order with opposed spins was tried.", "We don't give the energy above the hull, which is in doubt."]}, "run_times": {"this_property": ["Our DFT code, r²SCAN single point with electric field gradients (8 atoms, 11×11×11 k-mesh, spin-polarised): 4.3 min on 16 vCPUs (Intel Xeon).", "Our DFT code, r²SCAN single point with electric field gradients on a coarser k-mesh as a check (8 atoms, 448 k-points, spin-polarised): 98 s on 16 vCPUs (Intel Xeon).", "Together these used 96 vCPU-minutes."]}}